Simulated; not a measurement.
{"title": "B in place of Ga, by its depth in GaN(0001)-2×2 with Ga adatoms", "sort": "surface segregation", "process": "epitaxy on GaN from the vapour, or its doping, pretreatment or contamination", "equation": "B (deep) + Ga (shallow) → B (shallow) + Ga (deep)", "surface": "GaN(0001)-2×2 with Ga adatoms: the face that ends in Ga, with one adatom over a second-layer atom (the T4 site) and one rest atom in each 2×2 unit. It is clean.", "series": [{"series": "surface segregation, as the dopant changes (its sublattice: cation sites; crystal: GaN; face: (0001)-2×2 with metal adatoms; cover: none)", "what_changes": "the dopant", "here": "B"}, {"series": "surface segregation, as the crystal changes (dopant: B; its sublattice: cation sites; face: (0001)-2×2 with metal adatoms; cover: none)", "what_changes": "the crystal", "here": "GaN"}, {"series": "surface segregation, as the face changes (dopant: B; its sublattice: cation sites; crystal: GaN; cover: none)", "what_changes": "the face", "here": "(0001)-2×2 with metal adatoms"}], "method": {"slab": "The slab has 10 atomic layers, and was built at the bulk's r²SCAN+rVV10 lattice constants. Its lowest two layers are held, as is the underside's ending of H on three dangling bonds in four and BF₃ on the fourth. The top's reconstruction and cover were chosen, and weren't tested against others. The dopant was relaxed from the lattice's sites. No other form, such as an interstitial, was searched for. For this record DFT relaxed all but the 45 held atoms of the slab's 144 (Ga₆₂B₄N₆₀H₉F₉), in a periodic cell of 11.01 by 11.01 Å at 120° (1.05 nm²) that is 27.5 Å high.", "dft": "Plane-wave PAW DFT in our DFT code, with a cutoff of 570 eV (around which the plane waves fade out), a 2×2 mesh of k-points shifted from Γ by 0.5 and 0.5 of a step, Gaussian smearing of 0.02 eV and a dipole correction. Structures were converged on r²SCAN+rVV10's own forces, to 0.03 eV/Å unless a doubt says otherwise, by our optimiser, in which a learned potential only chooses the next point. Each energy is then a single point with a search for lower electronic states, magnetic ones included. The values in HSE06-D3(BJ), rev-vdW-DF2, RPBE and ωB97M-V are such single points on r²SCAN+rVV10's structures, and not those methods' own minima or saddles. RPBE has no dispersion term, so can put a state that dispersion binds, as it does a large adsorbed molecule, far too high.", "search": "Each slab was relaxed by DFT from the built lattice, with no search for rebuilt forms, so a lower form may exist."}, "known_errors": ["This sort of step missed our check against measurements. Against 6 measured segregation enthalpies on Si(001) and Ge(001), r²SCAN+rVV10 was off by 0.29 eV on average (53% of their mean size), and too low in 4. On the same structures the error was 0.30 eV (53%) in HSE06-D3(BJ), 0.26 eV (47%) in rev-vdW-DF2, 0.28 eV (51%) in RPBE. Of 9 differences over 0.3 eV between those cases, r²SCAN+rVV10 had the right sign in 8, and was off by 0.39 eV (72%) on average. The references are all one laboratory's, from growth that may not have reached equilibrium, and no compound was checked.", "On our structures, mostly of non-metals, VASP's single points repeated 133 of r²SCAN+rVV10's barriers to 0.008 eV on average (1% of their mean size), and 159 reaction energies to 0.012 eV (1%). A finer k-mesh moved such values by under 0.01 eV on average (under 1%), and by 0.17 eV at most.", "Segregation energies can depend more on the k-mesh than that average, where the dopant gives a carrier. A dopant can also give its carrier to the surface's own states, and its energy then needn't have levelled off by the deep reference's layer.", "Energies are electronic ones, extrapolated to no smearing, with no zero-point, thermal or entropy terms and no spin–orbit coupling. They hold for this slab and coverage, and the slab's size wasn't varied for this case."], "values": [{"quantity": "segregation energy to an adatom's place", "definition": "The neutral slab's energy with the B atom there, less that with it in the fifth atomic layer, so it's negative where the shallower site is favoured. There is one B atom to 105 Å² of the face, so neither state is the dilute bulk's. Where a layer has several such sites, the lowest counts.", "eV": {"r²SCAN+rVV10": 0.94, "HSE06-D3(BJ)": 0.89, "rev-vdW-DF2": 1.48, "RPBE": 1.46, "ωB97M-V": 0.95}, "agreement": "The slab's 4 methods with dispersion agree on the sign, and span 0.59 eV, or 63% of r²SCAN+rVV10's value. RPBE, without dispersion, has the same sign as r²SCAN+rVV10."}, {"quantity": "segregation energy to the top atomic layer (a site that bears an adatom)", "definition": "As for the value before, at this site.", "eV": {"r²SCAN+rVV10": -0.42, "HSE06-D3(BJ)": -0.49, "rev-vdW-DF2": -0.59, "RPBE": -0.68}, "agreement": "The slab's 3 methods with dispersion agree on the sign, and span 0.17 eV, or 40% of r²SCAN+rVV10's value. RPBE, without dispersion, has the same sign as r²SCAN+rVV10."}, {"quantity": "segregation energy to the top atomic layer (a threefold site)", "definition": "As for the value before, at this site.", "eV": {"r²SCAN+rVV10": -0.8, "HSE06-D3(BJ)": -0.8, "rev-vdW-DF2": -0.83, "RPBE": -0.94}, "agreement": "The slab's 3 methods with dispersion agree on the sign, and span 0.03 eV, or 4% of r²SCAN+rVV10's value. RPBE, without dispersion, has the same sign as r²SCAN+rVV10."}, {"quantity": "segregation energy to the third atomic layer", "definition": "As for the value before, at this site.", "eV": {"r²SCAN+rVV10": -0.19, "HSE06-D3(BJ)": -0.23, "rev-vdW-DF2": -0.14, "RPBE": -0.14, "ωB97M-V": -0.25}, "agreement": "The slab's 4 methods with dispersion agree on the sign, and span 0.11 eV, or 58% of r²SCAN+rVV10's value. RPBE, without dispersion, has the same sign as r²SCAN+rVV10."}], "states": {"about": "All of these are r²SCAN+rVV10's, unless a key names another method. An atom's number is its place in the cell, and a bonded neighbour is any atom within about 1.3 times the sum of the covalent radii, which at a saddle can be a mere contact. A slab's gap and edges are those of the whole thin slab at its k-points, surface states and underside included, so they aren't the material's own. Those points omit Γ, so they can overstate even the slab's gap, and serve only to compare states. The dipole is the whole cell's, and is positive where its positive end is on top.", "each": [{"state": "B in an adatom's place", "formula": "Ga₆₂B₄N₆₀H₉F₉", "forms_relaxed_by_dft": 1, "bonded_neighbours_Å": {"B143": "N16 2.00, Ga1 2.04, Ga6 2.04, Ga4 2.04"}, "bader_charges_e": {"B143": -0.4}, "gap_eV": {"r²SCAN+rVV10": 1.3, "HSE06-D3(BJ)": 1.81}, "band_edges_from_the_vacuum_eV": {"r²SCAN+rVV10": {"highest_filled": -5.12, "lowest_empty": -3.82}, "HSE06-D3(BJ)": {"highest_filled": -5.24, "lowest_empty": -3.43}}, "dipole_e_Å": 0.97, "positions_Å": "Ga1 3.70 0.06 19.13; Ga4 6.35 1.59 19.13; Ga6 3.70 3.12 19.13; N16 4.59 1.59 18.15; B143 4.59 1.59 20.16"}, {"state": "B in the top atomic layer (a site that bears an adatom)", "formula": "Ga₆₂B₄N₆₀H₉F₉", "forms_relaxed_by_dft": 1, "bonded_neighbours_Å": {"B6": "N16 1.45, N20 1.57, N17 1.57"}, "bader_charges_e": {"B6": 2.15}, "gap_eV": {"r²SCAN+rVV10": 1.01, "HSE06-D3(BJ)": 1.44}, "band_edges_from_the_vacuum_eV": {"r²SCAN+rVV10": {"highest_filled": -4.86, "lowest_empty": -3.85}, "HSE06-D3(BJ)": {"highest_filled": -4.91, "lowest_empty": -3.47}}, "dipole_e_Å": 0.94, "positions_Å": "B6 3.66 3.19 18.51; N16 4.38 1.95 18.25; N17 2.10 3.23 18.36; N20 4.41 4.56 18.36"}, {"state": "B in the top atomic layer (a threefold site)", "formula": "Ga₆₂B₄N₆₀H₉F₉", "forms_relaxed_by_dft": 1, "bonded_neighbours_Å": {"B3": "N17 1.53, N15 1.53, N13 1.53"}, "bader_charges_e": {"B3": 2.25}, "gap_eV": {"r²SCAN+rVV10": 0.95, "HSE06-D3(BJ)": 1.41}, "band_edges_from_the_vacuum_eV": {"r²SCAN+rVV10": {"highest_filled": -4.8, "lowest_empty": -3.84}, "HSE06-D3(BJ)": {"highest_filled": -4.88, "lowest_empty": -3.48}}, "dipole_e_Å": 1.03, "positions_Å": "B3 0.92 1.59 18.48; N13 1.68 0.27 18.37; N15 -0.61 1.59 18.37; N17 1.68 2.91 18.37"}, {"state": "B in the third atomic layer", "formula": "Ga₆₂B₄N₆₀H₉F₉", "forms_relaxed_by_dft": 2, "bonded_neighbours_Å": {"B28": "N16 1.54, N42 1.69, N37 1.69, N40 1.69"}, "bader_charges_e": {"B28": 2.21}, "gap_eV": {"r²SCAN+rVV10": 1.25, "HSE06-D3(BJ)": 1.75}, "band_edges_from_the_vacuum_eV": {"r²SCAN+rVV10": {"highest_filled": -4.83, "lowest_empty": -3.58}, "HSE06-D3(BJ)": {"highest_filled": -4.93, "lowest_empty": -3.17}}, "dipole_e_Å": 1.12, "positions_Å": "N16 4.59 1.59 17.92; B28 4.58 1.59 16.38; N37 3.79 0.22 15.79; N40 6.17 1.59 15.79; N42 3.79 2.96 15.80"}, {"state": "B in the fifth atomic layer", "formula": "Ga₆₂B₄N₆₀H₉F₉", "forms_relaxed_by_dft": 2, "bonded_neighbours_Å": {"B54": "N42 1.64, N68 1.67, N65 1.67, N64 1.67"}, "bader_charges_e": {"B54": 2.2}, "gap_eV": {"r²SCAN+rVV10": 1.2, "HSE06-D3(BJ)": 1.7}, "band_edges_from_the_vacuum_eV": {"r²SCAN+rVV10": {"highest_filled": -4.92, "lowest_empty": -3.72}, "HSE06-D3(BJ)": {"highest_filled": -5.01, "lowest_empty": -3.32}}, "dipole_e_Å": 1.03, "positions_Å": "N42 3.67 3.18 15.42; B54 3.67 3.18 13.79; N64 4.46 1.81 13.23; N65 2.09 3.17 13.23; N68 4.46 4.54 13.23"}]}, "run_times": ["r²SCAN+rVV10 relaxation in our DFT code, with the learned potential PET-MAD choosing the steps, 7 runs (144 atoms): 126 to 588 s each on 16 vCPUs (AMD EPYC, Intel Xeon).", "r²SCAN+rVV10 single point in our DFT code, with a search for lower electronic states, 7 runs (144 atoms): 264 to 1,022 s each on 16 vCPUs (AMD EPYC, AMD EPYC 9755, Intel Xeon).", "rev-vdW-DF2 single point in our DFT code, with a search for lower electronic states, 5 runs (144 atoms): 185 to 464 s each on 16 vCPUs (AMD EPYC, Intel Xeon, Intel Xeon 6975P-C).", "RPBE single point in our DFT code, with a search for lower electronic states, 5 runs (144 atoms): 221 to 332 s each on 16 vCPUs (AMD EPYC, Intel Xeon, Intel Xeon 6975P-C).", "HSE06-D3(BJ) single point in our DFT code, with a search for lower electronic states, 5 runs (144 atoms): 1,115 to 2,654 s each on 16 vCPUs (AMD EPYC, AMD EPYC 9755, Intel Xeon).", "a run of our DFT code that needed more memory, 3 runs (144 atoms): 1,254 to 1,556 s each on 16 vCPUs (AMD EPYC).", "ωB97M-V single point in our DFT code, with a search for lower electronic states, 3 runs (144 atoms): 2,096 to 3,358 s each on 32 vCPUs (Intel Xeon)."]}